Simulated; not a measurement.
{"formula": "Bi2MnTe4", "space_group": "R-3m", "property": "the elastic constants, and the bulk, shear and Young's moduli", "method": {"name": "small strains, starting from the crystal as relaxed in AM05", "program": "VASP 6.6.1", "run_in": "AM05", "as_run": ["VASP strained the relaxed crystal, in AM05."], "by_quantity": ["bulk modulus: AM05, Hill's mean"], "in_general": "The cell is strained slightly along each independent direction, its atoms are relaxed, and the elastic constants are read from the stresses, in the ground state's own method and magnetic order. The moduli are Hill's means for a dense polycrystal at 0 K. They say how a perfect crystal gives at first, and nothing of when it yields or breaks. Our DFT code, VASP or ABINIT gives the forces and stresses, and our own scripts fit the constants to them. Outside our DFT code they also relax the atoms, and they correct VASP's stress for its cutoff."}, "notes": ["VASP strained the relaxed crystal, in AM05."], "caution": "Some of these results are doubtful; see the notes after them.", "values": {"bulk_modulus_in_GPa": 20, "shear_modulus_in_GPa": 14, "Young's_modulus_in_GPa": 34}, "structure": {"cell": {"a": 4.281, "c": 41.331}, "sites": [["Bi", "6c", 0, 0, 0.4207], ["Mn", "3a", 0, 0, 0], ["Te", "6c", 0, 0, 0.1296], ["Te", "6c", 0, 0, 0.2977]], "relaxed_in": "AM05", "starting_structure": "a measured one from the Crystallography Open Database"}, "notes_on_the_results": {"notes": ["Elastic constants in GPa (atoms relaxed under strains of about 1%, x along a and y in the plane of a and b, averaged over magnetic domains): C₁₁ = 58.8, C₁₂ = 16.8, C₁₃ = 10.6, C₃₃ = 17.2, C₄₄ = 13.1, C₁₄ = 4.8.", "A polycrystal, by Hill's mean: bulk modulus 19.7 GPa, shear modulus 14.2 GPa, Young's modulus 34.3 GPa, Poisson's ratio 0.21. The crystal is so anisotropic that the mean is only a rough guide, since Reuss's and Voigt's bounds put the bulk modulus between 15.9 and 23.4 GPa."]}, "run_times": {"this_calculation": ["The learned potential PET-OMat, finite-difference Hessian to precondition DFT's relaxation, 9 runs (14 atoms): 13 to 14 s each on 4 vCPUs (AMD EPYC), summing to 2.1 min.", "VASP, AM05 relaxation in a fixed cell for the elastic constants, 9 runs (14 atoms, 120 k-points, spin-polarised): from 18 min (2 steps) to 42 min (3 steps) on 16 vCPUs, summing to 4.7 h.", "VASP, AM05 single point for the elastic constants (14 atoms, 120 k-points, spin-polarised): 16 min on 16 vCPUs (Intel Xeon).", "Together these used 79 vCPU-hours."]}}